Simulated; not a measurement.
{"formula": "Ca3Ni2Ga3", "space_group": "Cmcm", "property": "electric field gradients and quadrupole couplings", "method": {"name": "r²SCAN", "program": "our DFT code", "known_error": "In our tests on 74 crystals, 83 quadrupole couplings of various elements lay typically 10% from the measured ones, and within 25% four times in five, though small ones can be far off."}, "notes": ["The gradients are for atoms at rest. Vzz is the tensor's principal value of largest size. A coupling is the size of eQVzz/h, for the isotope's tabulated quadrupole moment Q (Stone, IAEA, INDC(NDS)-0833, 2021). A site's number counts its element's sites in the structure's order.", "The gradient at Ni is less sure than the known error says. In our repeats of gradients over 0.3 × 10²¹ V/m² that passed our other checks, our DFT code's and VASP's sizes differed by over a quarter at 17 of 48 sites of Ni and 12 of 44 of Ir, against 4% of all others."], "caution": "Some of these results are doubtful; see the notes after them.", "values": {"sites": {"Ca1": {"Vzz_1e21_V_per_m2": 1.49, "asymmetry": 0.34, "isotope": "43Ca", "quadrupole_coupling_size_MHz": 1.47, "highest_NQR_line_MHz": 0.311}, "Ca2": {"Vzz_1e21_V_per_m2": 1.67, "asymmetry": 0.86, "isotope": "43Ca", "quadrupole_coupling_size_MHz": 1.65, "highest_NQR_line_MHz": 0.325}, "Ni": {"Vzz_1e21_V_per_m2": -0.64, "asymmetry": 0.43, "isotope": "61Ni", "quadrupole_coupling_size_MHz": 2.51, "highest_NQR_line_MHz": 1.3}, "Ga1": {"Vzz_1e21_V_per_m2": 9.53, "asymmetry": 0.47, "Vzz_axis": "along a", "isotope": "69Ga", "quadrupole_coupling_size_MHz": 39.4, "highest_NQR_line_MHz": 20.4}, "Ga2": {"Vzz_1e21_V_per_m2": 5.69, "asymmetry": 0.38, "Vzz_axis": "at 70° to its shortest bond (to Ni)", "isotope": "69Ga", "quadrupole_coupling_size_MHz": 23.5, "highest_NQR_line_MHz": 12.0}}}, "structure": {"cell": {"a": 4.097, "b": 10.787, "c": 14.95}, "sites": [["Ca", "4c", 0, 0.1397, 0.25], ["Ca", "8f", 0, 0.4383, 0.1066], ["Ni", "8f", 0, 0.2736, 0.608], ["Ga", "4c", 0, 0.8402, 0.25], ["Ga", "8f", 0, 0.1644, 0.0384]], "relaxed_in": "r²SCAN", "starting_structure": "a calculated one from the Alexandria database"}, "ground_state": {"method": "r²SCAN", "program": "our DFT code", "energy_above_hull_meV_per_atom": 41, "magnetic_order": "none"}, "notes_on_the_results": {"notes": ["By Löwdin's projections, Ga1's p orbital along the axis of Vzz holds 0.76 electrons, and the two across it 0.97 each on average; Ga2's p orbital along the axis of Vzz holds 0.78 electrons, and the two across it 0.84 each on average. These counts move charge from anions to cations, so they compare only between sites with like neighbours, and to about 0.03 electron. In our tests such counts followed large changes of a gradient, but not always those of about 10%.", "At Ca1, Ca2 and Ni, a coarser mesh of k-points may change the gradient by up to a quarter, or by 0.04 × 10²¹ V/m² where it is small.", "Where the asymmetry is near 1, Vzz's sign and axis say little."]}, "run_times": {"this_property": ["Our DFT code, r²SCAN single point with electric field gradients, 2 runs (16 atoms): 19 s (288 k-points) and 28 s (576 k-points) on 16 vCPUs (AMD EPYC).", "Our DFT code, r²SCAN single point (16 atoms, 288 k-points): 27 s on 16 vCPUs (AMD EPYC).", "Together these used 20 vCPU-minutes."]}}